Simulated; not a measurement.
{"material": "amorphous B₀.₈Si₀.₂O₁.₆ on monolayer MoS₂", "family": "amorphous insulators on monolayer channels", "design": {"channel": "MoS2", "host": "B", "guest": "Si", "share": 0.2, "nitrogen": 0}, "what": "one periodic stack of amorphous B₀.₈Si₀.₂O₁.₆ and monolayer MoS₂, with two interfaces", "formula": "Mo12B44H8O92S24Si11", "method": "A stack is periodic, with one perfect trigonal prismatic sheet of 12 formula units between the two faces of a film of the insulator. The film was melted and quenched alone by the learned potential PET-MAD, with every mass set to 25 u, and four hydrogens on each face, which extra anions balance (two H₂O in an oxide). Restraints kept it within 21 Å, the anions apart, and each hydrogen on an anion near its face. That potential, with D3's dispersion, laid the sheet on the film and set the stack's height. Then r²SCAN+rVV10 relaxed its atoms for up to about eight steps at Γ, and r²SCAN at one other k-point lined up the sheet and the film's middle by the potentials at their atoms. The insulator's edges are medians over 6 cells of the glass alone, which PET-MAD quenched and r²SCAN relaxed. They are from PBE0 with 1/ε∞ of exact exchange, in one snapshot of PET-MAD's zero-point and 300 K vibrations. The sheet is cut from the 2H crystal, as r²SCAN+rVV10 relaxes that. Its edges are the free sheet's in HSE06, each moved as spin–orbit coupling moves r²SCAN's. The code is our DFT code, but for the crystal, the spin–orbit shifts and the glass's ε∞, which are VASP's.", "check_against_measurements": {"summary": "This method failed its check, against 20 barriers for holes by photoemission on MoS₂ and WS₂ of one or more layers. A change of insulator was 1.31 eV off (root mean square), where 0.5 was allowed and predicting no change gives 1.28. The values were 1.0 eV off, and the worst, one each of TiO₂ and ZnO, 2.5 eV. Three changes of channel on silica were 0.95 eV off, against 0.57. Six conduction edges by internal photoemission were from 0.4 eV too low to 1.4 eV too high. These figures are from before hydrogen was tethered to the anions in the melt. The channel's gap, which the barrier for electrons subtracts, is unchecked, as are the density, the permittivity and the bonds.", "properties": {}}, "caveats": ["The barriers rest on the dipoles of the film's faces, which the potential and the assumed amount of hydrogen set, and the standard errors leave that out. The potential feels no long-range field, and nothing keeps a film unpolarised. So a stack's barriers are for the film's middle, between faces whose own can differ by 2 eV. An insulator that is grown on a sheet may meet it quite differently, and its screening of the sheet's gap isn't included.", "A stack has a gap if r²SCAN gives it over 0.3 eV at its one k-point. The others are averaged in, and the mean is unsound if they are the majority.", "By our own rule, a cell is partly crystallised if its cations' strongest Bragg peak is over half a perfect crystal's. Glassy ones have 0.15 to 0.4 of it, and some lie between.", "The hybrid's gaps of these glasses can miss those of real films by about 2 eV either way. Silica's is 9.9 eV against a measured 8.9 (Afanas'ev and Stesmans, 2000).", "The quick quench leaves defects in some films, such as molecules of water, or silicon with under four anions."], "this_stack": {"electron_barrier_ev": 2.691, "hole_barrier_ev": 5.604, "r2scan_gap_at_one_k_point_ev": 2.133}, "mean_of_all_stacks": {"electron_barrier_ev": 3.553, "hole_barrier_ev": 4.742, "percent_with_a_gap": 93.75}, "partly_crystallised": false, "strongest_bragg_peak_of_the_cations": 0.161, "closest_pair_across_without_hydrogen": {"atoms": "S–O", "angstrom": 2.99}, "hydrogens_on_no_anion": 0, "oxygens_with_two_or_more_hydrogens": 2, "silicons_with_under_four_anions": 0, "quench_ps": 13.8, "structure_from_learned_potential": {"lattice_angstrom": [[11.0, 0.0, 0.0], [-5.5, 9.526, 0.0], [0.0, 0.0, 27.596]], "sites_fractional": [["Mo", 0.1664, 0.6772, 0.0528], ["S", 0.8344, 0.3456, 0.9961], ["S", 0.8321, 0.3436, 0.1088], ["Mo", 0.333, 0.0106, 0.0517], ["S", 0.9991, 0.6766, 0.9965], ["S", 0.9994, 0.6773, 0.1092], ["Mo", 0.1656, 0.1769, 0.0525], ["S", 0.8321, 0.8428, 0.9964], ["S", 0.8327, 0.8445, 0.109], ["Mo", 0.3325, 0.5105, 0.0531], ["S", 1.0, 0.1788, 0.9963], ["S", 0.9995, 0.1775, 0.109], ["Mo", 0.4988, 0.844, 0.0522], ["S", 0.1663, 0.5104, 0.9965], ["S", 0.1658, 0.5106, 0.1093], ["Mo", 0.4998, 0.3434, 0.0526], ["S", 0.1647, 0.01, 0.996], ["S", 0.1669, 0.0105, 0.1085], ["Mo", 0.6662, 0.6771, 0.0531], ["S", 0.3327, 0.344, 0.9964], ["S", 0.333, 0.3432, 0.1091], ["Mo", 0.8335, 0.0108, 0.0521], ["S", 0.5002, 0.6769, 0.9969], ["S", 0.4993, 0.6785, 0.1092], ["Mo", 0.6666, 0.1787, 0.0516], ["S", 0.3322, 0.8433, 0.9957], ["S", 0.3335, 0.8459, 0.1084], ["Mo", 0.8327, 0.5101, 0.0529], ["S", 0.4996, 0.1778, 0.9955], ["S", 0.4994, 0.176, 0.1082], ["Mo", 0.9987, 0.8433, 0.0526], ["S", 0.6668, 0.5111, 0.9967], ["S", 0.6659, 0.5101, 0.1093], ["Mo", 0.9994, 0.3442, 0.0527], ["S", 0.6668, 0.0108, 0.9956], ["S", 0.6661, 0.0128, 0.1072], ["B", 0.4397, 0.5264, 0.6536], ["O", 0.403, 0.7827, 0.5926], ["B", 0.0724, 0.9327, 0.7904], ["O", 0.17, 0.3427, 0.4658], ["B", 0.026, 0.5714, 0.6012], ["B", 0.3425, 0.174, 0.4488], ["O", 0.5742, 0.7521, 0.3763], ["O", 0.5419, 0.3952, 0.7629], ["B", 0.8895, 0.4796, 0.4287], ["B", 0.984, 0.1197, 0.2717], ["O", 0.0832, 0.2342, 0.8111], ["B", 0.6447, 0.9741, 0.8286], ["Si", 0.9438, 0.3335, 0.5516], ["B", 0.6035, 0.1129, 0.3508], ["O", 0.1828, 0.7826, 0.4488], ["O", 0.9072, 0.4026, 0.3931], ["O", 0.7883, 0.6043, 0.3608], ["O", 0.2839, 0.5318, 0.8103], ["O", 0.7013, 0.1228, 0.7251], ["O", 0.205, 0.1259, 0.4569], ["O", 0.8151, 0.9903, 0.3763], ["O", 0.694, 0.8815, 0.2927], ["B", 0.4898, 0.2466, 0.3753], ["O", 0.6288, 0.5807, 0.4246], ["O", 0.6424, 0.8524, 0.8395], ["O", 0.9278, 0.409, 0.3075], ["O", 0.9982, 0.0021, 0.2702], ["O", 0.2965, 0.7723, 0.5186], ["O", 0.8574, 0.2159, 0.593], ["O", 0.1291, 0.6542, 0.8204], ["O", 0.7247, 0.898, 0.7312], ["O", 0.5316, 0.9912, 0.8213], ["O", 0.2868, 0.697, 0.2018], ["B", 0.191, 0.0258, 0.61], ["O", 0.5767, 0.9804, 0.3532], ["O", 0.655, 0.4852, 0.5861], ["O", 0.7632, 0.5667, 0.734], ["B", 0.9863, 0.448, 0.3524], ["O", 0.5712, 0.5983, 0.5336], ["O", 0.0308, 0.7467, 0.5159], ["O", 0.1512, 0.9395, 0.5702], ["O", 0.6667, 0.9231, 0.2121], ["B", 0.8581, 0.6093, 0.6964], ["O", 0.5981, 0.5562, 0.3052], ["O", 0.0466, 0.8153, 0.8191], ["O", 0.5352, 0.9413, 0.5292], ["B", 0.2889, 0.502, 0.8582], ["O", 0.0543, 0.2692, 0.6411], ["O", 0.2893, 0.8979, 0.8307], ["O", 0.5062, 0.3642, 0.5196], ["B", 0.6207, 0.3108, 0.2366], ["O", 0.0213, 0.6665, 0.2453], ["O", 0.0562, 0.5245, 0.6431], ["B", 0.1822, 0.1945, 0.804], ["B", 0.7409, 0.9689, 0.2535], ["Si", 0.1153, 0.1971, 0.4368], ["Si", 0.6093, 0.7164, 0.4294], ["B", 0.0964, 0.9854, 0.2956], ["B", 0.5272, 0.2563, 0.5072], ["O", 0.0986, 0.3551, 0.5459], ["O", 0.272, 0.7657, 0.675], ["O", 0.2045, 0.0971, 0.3193], ["O", 0.1492, 0.0626, 0.8152], ["B", 0.0646, 0.6976, 0.4764], ["B", 0.7212, 0.2062, 0.4952], ["O", 0.5269, 0.1477, 0.3801], ["O", 0.6477, 0.2577, 0.5195], ["B", 0.495, 0.4276, 0.3207], ["O", 0.947, 0.317, 0.848], ["O", 0.4241, 0.1496, 0.4806], ["O", 0.7605, 0.4715, 0.4319], ["O", 0.8351, 0.6844, 0.2806], ["O", 0.0741, 0.7121, 0.5981], ["B", 0.8394, 0.9766, 0.4244], ["B", 0.7239, 0.5518, 0.4048], ["O", 0.5418, 0.3404, 0.3381], ["B", 0.5788, 0.4825, 0.5472], ["B", 0.2324, 0.6263, 0.3277], ["O", 0.1284, 0.5417, 0.356], ["B", 0.1514, 0.7888, 0.8244], ["O", 0.2329, 0.9982, 0.6539], ["O", 0.9542, 0.0795, 0.4471], ["O", 0.8593, 0.1032, 0.2561], ["O", 0.4316, 0.9029, 0.4501], ["Si", 0.6996, 0.002, 0.6933], ["B", 0.9771, 0.7359, 0.2747], ["O", 0.1883, 0.1484, 0.6039], ["O", 0.8331, 0.0662, 0.6579], ["B", 0.0668, 0.3097, 0.8467], ["B", 0.3051, 0.8198, 0.4715], ["B", 0.0868, 0.799, 0.561], ["B", 0.7918, 0.3202, 0.295], ["B", 0.5407, 0.9779, 0.4809], ["B", 0.4108, 0.2787, 0.761], ["O", 0.5804, 0.5687, 0.6536], ["O", 0.9566, 0.4827, 0.5642], ["O", 0.1538, 0.5594, 0.7346], ["O", 0.4009, 0.254, 0.4077], ["B", 0.7197, 0.2441, 0.7448], ["B", 0.6629, 0.4298, 0.7394], ["B", 0.1985, 0.3983, 0.5112], ["O", 0.9903, 0.5625, 0.46], ["O", 0.7793, 0.2878, 0.7896], ["O", 0.1283, 0.9334, 0.743], ["Si", 0.1874, 0.2478, 0.6477], ["O", 0.1754, 0.3897, 0.8788], ["O", 0.1417, 0.2423, 0.3805], ["O", 0.7772, 0.0881, 0.8266], ["Si", 0.2328, 0.6295, 0.785], ["O", 0.3397, 0.3889, 0.648], ["B", 0.7389, 0.6158, 0.3158], ["Si", 0.4074, 0.7703, 0.6504], ["O", 0.4794, 0.6658, 0.4671], ["B", 0.8318, 0.2291, 0.8209], ["O", 0.7498, 0.3582, 0.2523], ["O", 0.3339, 0.7071, 0.3038], ["O", 0.684, 0.3263, 0.7191], ["O", 0.3808, 0.1651, 0.7318], ["O", 0.4076, 0.5894, 0.8833], ["O", 0.9186, 0.9086, 0.7819], ["O", 0.374, 0.7847, 0.778], ["B", 0.8226, 0.9042, 0.7579], ["O", 0.0808, 0.8551, 0.2966], ["O", 0.4011, 0.6238, 0.6624], ["O", 0.6592, 0.0931, 0.4648], ["O", 0.5035, 0.2715, 0.2207], ["O", 0.7022, 0.204, 0.3187], ["O", 0.5508, 0.9037, 0.6693], ["O", 0.3554, 0.3845, 0.3182], ["B", 0.4132, 0.8331, 0.5477], ["B", 0.6786, 0.5489, 0.6302], ["O", 0.7495, 0.8558, 0.4494], ["B", 0.9158, 0.1847, 0.6309], ["O", 0.3291, 0.4985, 0.5252], ["O", 0.1609, 0.1618, 0.6979], ["O", 0.0903, 0.2444, 0.289], ["O", 0.9671, 0.0238, 0.8982], ["O", 0.8622, 0.2734, 0.5008], ["Si", 0.2264, 0.0591, 0.7078], ["Si", 0.6637, 0.8999, 0.3481], ["O", 0.9974, 0.6643, 0.705], ["Si", 0.12, 0.6317, 0.6891], ["B", 0.3973, 0.8907, 0.8099], ["O", 0.3128, 0.2906, 0.7877], ["B", 0.4587, 0.5848, 0.5073], ["Si", 0.2042, 0.2451, 0.3275], ["O", 0.8092, 0.594, 0.6497], ["H", 0.7071, 0.989, 0.1858], ["H", 0.3451, 0.7173, 0.2303], ["H", 0.9448, 0.5775, 0.2347], ["H", 0.204, 0.6952, 0.2144], ["H", 0.4063, 0.5646, 0.9169], ["H", 0.8789, 0.9771, 0.8811], ["H", 0.5531, 0.7687, 0.8453], ["H", 0.0328, 0.021, 0.8755]]}, "structure_after_r2scan": {"lattice_angstrom": [[11.0, 0.0, 0.0], [-5.5, 9.526, 0.0], [0.0, 0.0, 27.596]], "sites_fractional": [["Mo", 0.1708, 0.7101, 0.0517], ["S", 0.8371, 0.3772, 0.9949], ["S", 0.8373, 0.3769, 0.1083], ["Mo", 0.3375, 0.0435, 0.0515], ["S", 0.0039, 0.7104, 0.9952], ["S", 0.0043, 0.7104, 0.1083], ["Mo", 0.1705, 0.2101, 0.0515], ["S", 0.8357, 0.8752, 0.9958], ["S", 0.8375, 0.877, 0.1088], ["Mo", 0.3366, 0.5431, 0.052], ["S", 0.0037, 0.2099, 0.9951], ["S", 0.0043, 0.2103, 0.1083], ["Mo", 0.5032, 0.8764, 0.0518], ["S", 0.1706, 0.5434, 0.995], ["S", 0.1691, 0.5423, 0.108], ["Mo", 0.5039, 0.3767, 0.052], ["S", 0.1706, 0.0432, 0.9951], ["S", 0.171, 0.0437, 0.1083], ["Mo", 0.6701, 0.7098, 0.0525], ["S", 0.3378, 0.3771, 0.9953], ["S", 0.3368, 0.3764, 0.1084], ["Mo", 0.8376, 0.0433, 0.0518], ["S", 0.5039, 0.7096, 0.9955], ["S", 0.5027, 0.7097, 0.1087], ["Mo", 0.6705, 0.2107, 0.0515], ["S", 0.3373, 0.8766, 0.995], ["S", 0.3371, 0.8774, 0.1082], ["Mo", 0.8373, 0.5436, 0.0518], ["S", 0.504, 0.2107, 0.995], ["S", 0.5039, 0.2098, 0.1082], ["Mo", 0.0038, 0.8769, 0.0518], ["S", 0.6704, 0.5439, 0.9955], ["S", 0.6707, 0.5429, 0.1088], ["Mo", 0.0036, 0.3765, 0.0514], ["S", 0.6707, 0.0433, 0.9952], ["S", 0.6706, 0.0441, 0.1079], ["B", 0.4424, 0.5397, 0.6553], ["O", 0.4341, 0.846, 0.6021], ["B", 0.0624, 0.9022, 0.7858], ["O", 0.1863, 0.3385, 0.4626], ["B", 0.0477, 0.5879, 0.5945], ["B", 0.3388, 0.1733, 0.4466], ["O", 0.5749, 0.7471, 0.3781], ["O", 0.5455, 0.3592, 0.7737], ["B", 0.8918, 0.5045, 0.4203], ["B", 0.9597, 0.1092, 0.2658], ["O", 0.079, 0.192, 0.8198], ["B", 0.6413, 0.9355, 0.8343], ["Si", 0.9492, 0.3414, 0.5475], ["B", 0.5936, 0.1072, 0.3535], ["O", 0.1831, 0.7205, 0.4554], ["O", 0.9755, 0.4553, 0.4024], ["O", 0.7587, 0.6296, 0.3491], ["O", 0.2637, 0.4766, 0.8045], ["O", 0.7424, 0.1, 0.7472], ["O", 0.1976, 0.1107, 0.4497], ["O", 0.805, 0.9916, 0.3769], ["O", 0.6866, 0.8782, 0.2934], ["B", 0.4787, 0.2479, 0.3723], ["O", 0.6573, 0.5933, 0.4277], ["O", 0.6493, 0.8172, 0.8277], ["O", 0.9322, 0.4183, 0.3165], ["O", 0.9774, 0.9946, 0.2605], ["O", 0.3126, 0.7761, 0.5278], ["O", 0.8622, 0.2407, 0.5925], ["O", 0.1248, 0.6163, 0.8111], ["O", 0.7456, 0.8793, 0.7196], ["O", 0.5247, 0.9469, 0.8259], ["O", 0.295, 0.6919, 0.2012], ["B", 0.2024, 0.043, 0.6101], ["O", 0.5633, 0.9726, 0.3535], ["O", 0.6455, 0.4807, 0.5894], ["O", 0.7577, 0.5243, 0.7371], ["B", 0.0171, 0.4577, 0.3558], ["O", 0.5605, 0.5979, 0.5395], ["O", 0.0596, 0.7787, 0.513], ["O", 0.166, 0.9597, 0.5697], ["O", 0.6132, 0.9188, 0.2187], ["B", 0.8511, 0.575, 0.6994], ["O", 0.5731, 0.5393, 0.2905], ["O", 0.0395, 0.7737, 0.8054], ["O", 0.541, 0.9734, 0.531], ["B", 0.2957, 0.4689, 0.8525], ["O", 0.0453, 0.2639, 0.6435], ["O", 0.2832, 0.8613, 0.8191], ["O", 0.493, 0.3646, 0.523], ["B", 0.6148, 0.2928, 0.2479], ["O", 0.0092, 0.6512, 0.2403], ["O", 0.0769, 0.5345, 0.6349], ["B", 0.1796, 0.1551, 0.8118], ["B", 0.7118, 0.963, 0.2535], ["Si", 0.1143, 0.1923, 0.4326], ["Si", 0.6175, 0.7173, 0.4309], ["B", 0.0713, 0.9732, 0.2868], ["B", 0.5212, 0.2649, 0.5063], ["O", 0.0903, 0.3351, 0.54], ["O", 0.2693, 0.7667, 0.6795], ["O", 0.1769, 0.0814, 0.3128], ["O", 0.1433, 0.0193, 0.8158], ["B", 0.0593, 0.6967, 0.4763], ["B", 0.7175, 0.2196, 0.4915], ["O", 0.4976, 0.1355, 0.3734], ["O", 0.6502, 0.2801, 0.5141], ["B", 0.4756, 0.4164, 0.3114], ["O", 0.9544, 0.2738, 0.8661], ["O", 0.4182, 0.1544, 0.481], ["O", 0.7615, 0.4607, 0.4009], ["O", 0.8125, 0.6682, 0.2663], ["O", 0.0836, 0.7261, 0.5952], ["B", 0.835, 0.9817, 0.4244], ["B", 0.7216, 0.5602, 0.3923], ["O", 0.5299, 0.3438, 0.3357], ["B", 0.5682, 0.4814, 0.5515], ["B", 0.264, 0.6103, 0.3241], ["O", 0.1593, 0.5116, 0.3483], ["B", 0.1464, 0.7513, 0.8127], ["O", 0.2429, 0.0108, 0.653], ["O", 0.9521, 0.0867, 0.4457], ["O", 0.8338, 0.0938, 0.2517], ["O", 0.4258, 0.8937, 0.4544], ["Si", 0.708, 0.0016, 0.7006], ["B", 0.956, 0.7213, 0.2648], ["O", 0.1976, 0.1651, 0.6055], ["O", 0.8093, 0.0818, 0.6563], ["B", 0.0748, 0.2717, 0.857], ["B", 0.3085, 0.7959, 0.4784], ["B", 0.1045, 0.82, 0.5592], ["B", 0.7955, 0.3222, 0.3075], ["B", 0.5365, 0.9895, 0.4815], ["B", 0.4109, 0.2488, 0.7707], ["O", 0.5755, 0.5577, 0.6595], ["O", 0.9873, 0.5037, 0.555], ["O", 0.1661, 0.5341, 0.7258], ["O", 0.4048, 0.2649, 0.4086], ["B", 0.7362, 0.2126, 0.7659], ["B", 0.666, 0.3897, 0.7502], ["B", 0.1987, 0.391, 0.508], ["O", 0.9334, 0.6011, 0.4565], ["O", 0.779, 0.2523, 0.8122], ["O", 0.1095, 0.9242, 0.7358], ["Si", 0.1875, 0.2581, 0.6498], ["O", 0.1976, 0.3652, 0.8809], ["O", 0.1354, 0.2354, 0.3763], ["O", 0.7626, 0.049, 0.8513], ["Si", 0.2328, 0.5887, 0.7794], ["O", 0.3275, 0.4103, 0.6493], ["B", 0.7142, 0.613, 0.3017], ["Si", 0.4174, 0.7953, 0.6574], ["O", 0.4844, 0.6597, 0.4674], ["B", 0.8299, 0.19, 0.8432], ["O", 0.7435, 0.3461, 0.2646], ["O", 0.3655, 0.7048, 0.3038], ["O", 0.6955, 0.2856, 0.7372], ["O", 0.3751, 0.1459, 0.736], ["O", 0.422, 0.5718, 0.8695], ["O", 0.9077, 0.8801, 0.7838], ["O", 0.3819, 0.7397, 0.7787], ["B", 0.8217, 0.8772, 0.7546], ["O", 0.0544, 0.8426, 0.2874], ["O", 0.4286, 0.6552, 0.6592], ["O", 0.6483, 0.1045, 0.4615], ["O", 0.4971, 0.2483, 0.2319], ["O", 0.7203, 0.2108, 0.336], ["O", 0.5452, 0.9205, 0.6873], ["O", 0.3346, 0.3669, 0.3094], ["B", 0.4297, 0.8649, 0.5544], ["B", 0.6714, 0.5376, 0.635], ["O", 0.748, 0.8637, 0.4513], ["B", 0.9076, 0.1966, 0.631], ["O", 0.3206, 0.5014, 0.5243], ["O", 0.1744, 0.175, 0.6997], ["O", 0.063, 0.2314, 0.286], ["O", 0.9892, 0.0303, 0.9043], ["O", 0.8575, 0.2796, 0.4984], ["Si", 0.2252, 0.059, 0.7076], ["Si", 0.654, 0.8949, 0.3487], ["O", 0.9912, 0.6275, 0.7064], ["Si", 0.1241, 0.6177, 0.6866], ["B", 0.3968, 0.8489, 0.8077], ["O", 0.3158, 0.2549, 0.801], ["B", 0.4545, 0.584, 0.5091], ["Si", 0.1826, 0.2316, 0.3212], ["O", 0.8008, 0.5731, 0.6537], ["H", 0.6387, 0.9777, 0.1901], ["H", 0.3705, 0.7322, 0.2246], ["H", 0.9383, 0.5636, 0.2267], ["H", 0.219, 0.6966, 0.2169], ["H", 0.4377, 0.5632, 0.9034], ["H", 0.9002, 0.0039, 0.889], ["H", 0.5605, 0.7297, 0.8278], ["H", 0.0304, 0.9897, 0.8837]]}, "definitions": "The barrier for holes is the channel's valence edge less the insulator's, and that for electrons is the insulator's conduction edge less the channel's. By our own rule, the glass's valence edge passes over one filled level for every 20 anions, which in oxides usually puts it 0.2 to 0.7 eV under the highest, and with nitrogen can put it further. Its conduction edge passes over up to as many empty levels that are spread over fewer than ten atoms.", "run_times": ["r²SCAN and HSE06 on the channel in our DFT code, 2 runs (3 to 12 atoms): 8 to 30 s each on 16 vCPUs (AMD EPYC, Intel Xeon).", "melt, quench and vibrations of the glass with PET-MAD, 6 runs (130 atoms): 3,027 to 3,882 s each on 4 vCPUs (AMD EPYC).", "r²SCAN relaxation of the glass in our DFT code, 6 runs (130 atoms): 197 to 810 s each on 16 vCPUs (AMD EPYC, Intel Xeon).", "levels of the glass in our DFT code, once with HSE06 and twice with dielectric-dependent PBE0, 6 runs (130 atoms): 247 to 446 s each on 16 vCPUs (AMD EPYC).", "melt and quench of the film with PET-MAD, 16 runs (155 atoms): 1,628 to 8,226 s each on 4 vCPUs (AMD EPYC, Intel Xeon).", "relaxation of the sheet on the film with PET-MAD and D3, 16 runs (191 atoms): 598 to 1,290 s each on 4 vCPUs (AMD EPYC).", "r²SCAN+rVV10 relaxation of the stack in our DFT code, 16 runs (191 atoms): 66 to 151 s each on 16 vCPUs (AMD EPYC, Intel Xeon)."]}